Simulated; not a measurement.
{"formula": "YAuO3", "space_group": "P2_1/m", "property": "Mössbauer parameters", "of": {"nucleus": "197Au"}, "method": {"name": "r²SCAN", "program": "dft", "known_error": "Those of linear gold(I) were 11 to 38% too small, and those of square-planar gold(III) up to 1.9 mm/s off, most of all where the measured one is near zero."}, "notes": ["Spin–orbit coupling is left out, which can move the gradients at and beside Au. In our tests it moved some heavy elements' by next to nothing, and Bi's in Bi₂Se₃ by over half.", "The remaining notes are on the crystal's structure and ground state.", "In our tests on compounds of Rh, Ir, Pd, Pt or Au with oxygen or a halogen, the gap in r²SCAN was typically 30 to 50% narrower than HSE06's, which may itself be too wide."], "values": {"sites": {"Au": {"isomer_shift_mm_per_s": null, "quadrupole_splitting_mm_per_s": -2.02, "Vzz_1e21_V_per_m2": -17.5, "asymmetry": 0.74, "Vzz_axis": "towards a neighbouring O"}}}, "structure": {"cell": {"a": 3.423, "b": 6.778, "c": 5.52, "beta": 91.15}, "sites": [["Y", "2e", 0.2651, 0.25, 0.506], ["Au", "2a", 0, 0, 0], ["O", "2e", 0.8178, 0.25, 0.1636], ["O", "4f", 0.2441, 0.556, 0.3236]], "relaxed_in": "r²SCAN", "starting_structure": "a calculated one from the Alexandria database"}, "ground_state": {"method": "r²SCAN", "program": "dft", "energy_above_hull_meV_per_atom": 6, "magnetic_order": "none"}, "notes_on_the_results": {"notes": ["The parameters are for atoms at rest. Velocities are for the γ ray of 77.3 keV. The splitting has the sign of eQVzz, for the ground level's tabulated quadrupole moment Q of +547 mb (Stone, IAEA, INDC(NDS)-0833, 2021).", "At Au the isomer shift comes out as +1.35 mm/s.", "By Löwdin's projections in the DFT code, Au's d orbitals hold 9.01 electrons, and dxy + dx²−y² − (dxz + dyz)/2 − dz² is +0.32, with z along the axis of Vzz. These counts move charge from anions to cations, so they compare only between sites with like neighbours, and to about 0.03 electron. A positive imbalance makes Vzz more positive, but uneven p orbitals, which aren't counted, often outweigh it.", "The isomer shift is against a source in Pt, from the density at the nucleus by a straight line that is fitted to the measured shifts of 12 sites. It misses those by nearly a fifth of their range, so the shift isn't given as a value.", "The remaining notes are on the crystal's structure and ground state.", "The crystal lies 6 meV per atom above another structure of this formula, one built by analogy with a form of LaAuO₃, in space group Pbcm."]}, "run_times": {"this_property": ["r²SCAN single point with electric field gradients (10 atoms, 280 k-points): 16 s on 4 vCPUs (Intel Xeon).", "r²SCAN single point (10 atoms, 280 k-points): 18 s on 4 vCPUs (AMD EPYC).", "Together these used 2.3 vCPU-minutes."]}}